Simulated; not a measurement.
{"formula": "LaVF5", "space_group": "C2/c", "property": "electric field gradients and quadrupole couplings", "method": {"name": "r²SCAN+U (U = 1 eV on V)", "program": "dft", "known_error": "In our tests on 74 crystals, none a known magnet or with a U, 83 quadrupole couplings lay typically 10% from the measured ones, but small ones can be far off, and in four salts with nearly degenerate d orbitals Fe's Mössbauer splittings were mostly 1.6 to 3 times too large."}, "notes": ["The gradients are for atoms at rest. Vzz is the tensor's principal value of largest size. A coupling is the size of eQVzz/h, for the isotope's tabulated quadrupole moment Q (Stone, IAEA, INDC(NDS)-0833, 2021). A site's number counts its element's sites in the structure's order.", "The gradients are those of the magnetic state, whose order, uneven filling of the orbitals or slight distortion can give a site a gradient or an asymmetry that the structure's symmetry forbids. Where it makes a site's atoms differ, the largest is given. An NQR line leaves out the hyperfine field of that order, which would split it.", "The remaining notes are on the crystal's structure and ground state.", "In our tests on five chlorides and bromides, the gap in r²SCAN with a U was up to 1.5 eV too narrow. We have tested no fluoride, whose gap may be several eV too narrow.", "r²SCAN+U can choose the wrong magnetic order, or give one to a crystal that really has none."], "caution": "Some of these results are doubtful; see the notes after them.", "values": {"sites": {"La": {"Vzz_1e21_V_per_m2": -9.4, "asymmetry": 0.28, "isotope": "139La", "quadrupole_coupling_size_MHz": 46.8, "highest_NQR_line_MHz": 9.96}, "V": {"Vzz_1e21_V_per_m2": -3.01, "asymmetry": 0.48, "Vzz_axis": "towards a neighbouring F", "isotope": "51V", "quadrupole_coupling_size_MHz": 3.78, "highest_NQR_line_MHz": 0.791}, "F1": {"Vzz_1e21_V_per_m2": -5.17, "asymmetry": 0.97}, "F2": {"Vzz_1e21_V_per_m2": -3.66, "asymmetry": 0.9}, "F3": {"Vzz_1e21_V_per_m2": 4.73, "asymmetry": 0.07}}}, "structure": {"cell": {"a": 9.493, "b": 6.835, "c": 8.022, "beta": 115}, "sites": [["La", "4e", 0, 0.4455, 0.25], ["V", "4a", 0, 0, 0], ["F", "4e", 0, 0.091, 0.25], ["F", "8f", 0.0086, 0.3053, 0.969], ["F", "8f", 0.2371, 0.0226, 0.6209]], "relaxed_in": "r²SCAN+U (U = 1 eV on V)", "starting_structure": "a calculated one from the Alexandria database"}, "ground_state": {"method": "r²SCAN+U", "program": "dft", "energy_above_hull_meV_per_atom": 103, "magnetic_order": "ferromagnetic", "kind_of_order_is_decided_in_this_method": false}, "notes_on_the_results": {"notes": ["By Löwdin's projections, V's d orbitals hold 3.47 electrons, and dxy + dx²−y² − (dxz + dyz)/2 − dz² is −0.04, with z along the axis of Vzz. These counts move charge from anions to cations, so they compare only between sites with like neighbours, and to about 0.03 electron. A positive imbalance makes Vzz more positive, but uneven p orbitals, which aren't counted, often outweigh it.", "Where the asymmetry is near 1, Vzz's sign and axis say little.", "The remaining notes are on the crystal's structure and ground state.", "The magnetic order is undecided, since the lowest states are too close to rank with confidence."]}, "run_times": {"this_property": ["r²SCAN+U single point with electric field gradients (14 atoms, 192 k-points, spin-polarised): 26 s on 16 vCPUs (AMD EPYC).", "r²SCAN+U single point (14 atoms, 192 k-points, spin-polarised): 29 s on 16 vCPUs (AMD EPYC).", "Together these used 15 vCPU-minutes."]}}